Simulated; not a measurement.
{"formula": "CrIrF6", "space_group": "R-3", "property": "dielectric response", "method": {"name": "r²SCAN+U (U = 1 eV on Cr) finite displacements for the vibrations and the Born charges, by forces and Berry phases, and HSE06 perturbation theory for the electronic permittivity, at 0 K, in its magnetic order", "program": "dft", "known_error": "In our tests of this method on magnetic insulators in which HSE06 gave a value, most of them with a U, the electronic permittivity was typically 5% from the measured one (12 crystals, whose mean errors reached 10%), and the static one typically 7% (15, many measured at room temperature, whose mean errors reached 21%)."}, "notes": ["Perturbation theory here doesn't take r²SCAN with spin, so the electronic permittivity is HSE06's, on the same structure.", "The indices and the reflectance, at normal incidence, hold well below the gap and above the vibrations, and the polarisability is by Clausius and Mossotti's relation. A single permittivity is a mean over directions, and the single index and the reflectance follow from the mean electronic permittivity. The principal indices are listed lowest first, and the birefringence is their spread.", "Tensors have x along a and y in the plane of a and b, and a Born tensor is that of the atom at its site's listed position, with a row for each direction of the field.", "The listed frequencies are harmonic, at Γ and transverse, with each degenerate set given once. Stability away from Γ wasn't calculated.", "The values leave out spin–orbit coupling.", "The remaining notes are on the crystal's structure and ground state.", "In our tests on five chlorides and bromides, the gap in r²SCAN with a U was up to 1.5 eV too narrow. We have tested no fluoride, whose gap may be several eV too narrow.", "With spin–orbit coupling a gap in r²SCAN+U is usually too narrow, so it needn't be nearer the real one than the gap without.", "r²SCAN+U can choose the wrong magnetic order, or give one to a crystal that really has none."], "structure": {"cell": {"a": 4.917, "c": 13.553}, "sites": [["Cr", "3a", 0, 0, 0], ["Ir", "3b", 0, 0, 0.5], ["F", "18f", -0.0194, 0.3232, 0.4148]], "relaxed_in": "r²SCAN+U (U = 1 eV on Cr)", "starting_structure": "a calculated one from the Open Quantum Materials Database"}, "values": {"static_permittivity": 4.94, "electronic_permittivity": 3.02, "ionic_permittivity": 1.93, "refractive_index": 1.74, "principal_refractive_indices": [1.721, 1.721, 1.767], "birefringence": 0.045, "reflectance_below_the_gap": 0.072, "electronic_polarisability_Å3_per_formula_unit": 9.07, "static_permittivity_tensor": [[4.72, 0, 0], [0, 4.72, 0], [0, 0, 5.39]], "electronic_permittivity_tensor": [[2.96, 0, 0], [0, 2.96, 0], [0, 0, 3.12]], "born_charges_e": [{"site": "Cr", "mean": 3.73, "tensor": [[3.57, 0.71, 0], [-0.71, 3.57, 0], [0, 0, 4.06]]}, {"site": "Ir", "mean": 2.68, "tensor": [[2.63, -0.44, 0], [0.44, 2.63, 0], [0, 0, 2.79]]}, {"site": "F", "mean": -1.07, "tensor": [[-1.27, 0.46, -0.81], [0.55, -0.8, 0.51], [-0.83, 0.49, -1.14]]}], "infrared_active_frequencies_cm-1": [215, 233, 251, 277, 419, 431, 533, 537], "permittivity_that_each_adds": [0.03, 0.02, 0.09, 0.12, 0.01, 0.07, 0.61, 0.98], "other_optical_frequencies_cm-1": [169, 247, 298, 321, 579, 611], "highest_polar_longitudinal_frequency_cm-1": 674}, "ground_state": {"method": "r²SCAN+U", "program": "dft", "energy_above_hull_meV_per_atom": 10, "magnetic_order": "ferromagnetic"}, "notes_on_the_results": {"notes": ["Of the 1.93 that the ions add to the mean permittivity, 0.98 comes from the vibration at 537 cm⁻¹ (kinetic energy 80% F and 15% Cr) and 0.61 from that at 533 cm⁻¹ (80% F and 15% Cr). The lowest vibration that adds 0.1 or more is at 277 cm⁻¹ (56% F and 41% Cr), and adds 0.12. The polar vibrations' mean frequency, weighted by what each adds and taken over inverse squares, is 457 cm⁻¹. That leaves out those under 251 cm⁻¹, which together add only 0.05.", "The lowest optical vibration's kinetic energy is 100% F, and the highest one's 100% F.", "The structure's symmetry forbids piezoelectricity.", "For comparison, the crystal was relaxed again and calculated wholly in PBEsol, with a U of 2.8 eV on Cr. Its volume there is 0.3% larger. Its gap on the k-mesh is then 1.28 eV. That gives a mean electronic permittivity of 4.57 and a static one of 6.52, with the lowest vibration at 160 cm⁻¹. That relaxation, and any run in PBEsol with phonons or Berry phases, count in this record's times, but not in its values."]}, "run_times": {"this_property": ["r²SCAN+U finite-difference Γ-point phonons with their ground state (8 atoms, 196 k-points, spin-polarised): 83 s on 16 vCPUs (Intel Xeon).", "r²SCAN+U single point with Berry-phase polarisation (8 atoms, 6×6×6 k-mesh, spin-polarised): 9 s on 4 vCPUs (Intel Xeon).", "r²SCAN+U single point with Berry-phase polarisation, 8 runs (8 atoms, 6×6×6 k-mesh, spin-polarised): 9 to 15 s each on 16 vCPUs (Intel Xeon), summing to 1.7 min.", "HSE06 single point (8 atoms, 4×4×4 k-mesh, spin-polarised): 10 s on 16 vCPUs (Intel Xeon).", "HSE06 DFPT permittivity and Born charges with their ground state (8 atoms, 4×4×4 k-mesh, further k-points of its own for the field's response, spin-polarised): 2.5 min on 16 vCPUs (Intel Xeon).", "PBEsol+U single point, 2 runs (8 atoms, spin-polarised): 5 s (100 k-points) and 12 s (432 k-points) on 4 vCPUs (AMD EPYC).", "PBEsol+U relaxation (8 atoms, 100 k-points, spin-polarised, 6 steps): 9 s on 4 vCPUs (AMD EPYC).", "PBEsol+U single point with band energies, 2 runs (8 atoms, 432 k-points, spin-polarised): 13 s (bands at 51 k-points) and 15 s (bands at 140 k-points) on 4 vCPUs (AMD EPYC).", "PBEsol+U DFPT Γ-point phonons, permittivity and Born charges with their ground state (8 atoms, 245 k-points, further k-points of its own for the field's response, spin-polarised): 26 s on 16 vCPUs (AMD EPYC).", "Together these used 1.7 vCPU-hours."]}}